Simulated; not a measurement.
{"formula": "Cs4RbK3Cl8", "space_group": "R-3m", "property": "refractive index and optical absorption", "method": {"name": "r²SCAN+rVV10 by independent particles, moved to HSE06's gap, without excitons, local fields, phonons or spin–orbit coupling", "program": "dft", "known_error": "In our tests on 54 crystals with direct gaps over 1.2 eV, it missed the refractive index measured below the gap by 3% on average, while Abbe numbers were about a quarter too high, and absorption near the edge was often only half the measured."}, "notes": ["The onsets rest on HSE06's gap, which is too narrow in such halides, and leave out excitons, which lower a real edge and so take back part of that error. In our tests on five, that gap lay from 1.5 eV under the measured edge of absorption to 0.3 above it.", "The remaining notes are on the crystal's structure and ground state.", "The gap of a halide in r²SCAN+rVV10 is typically 25 to 35% too narrow, by our tests."], "values": {"refractive_index_at_long_wavelengths": 1.57, "electronic_permittivity": 2.46, "refractive_index_at_589_nm": 1.59, "refractive_index_at_589_nm_by_polarisation": {"across c": 1.58, "along c": 1.59}, "birefringence_at_long_wavelengths": 0.002, "birefringence_at_589_nm": 0.003, "abbe_number": 49, "onset_of_direct_absorption_at_1_per_μm_eV": 6.34, "onset_above_band_gap_eV": 0.04, "onset_of_direct_absorption_at_10_per_μm_eV": 6.91, "direct_absorption_at_589_nm_per_μm": 0, "efficiency_of_an_ideal_solar_cell_0.5_μm_thick_by_direct_absorption_percent": 0.0}, "structure": {"cell": {"a": 9.284, "c": 23.255}, "sites": [["Cs", "3a", 0, 0, 0], ["Cs", "9e", 0.5, 0, 0], ["Rb", "3b", 0, 0, 0.5], ["K", "9d", 0.5, 0, 0.5], ["Cl", "6c", 0, 0, 0.2405], ["Cl", "18h", 0.1636, 0.8364, 0.0918]], "relaxed_in": "r²SCAN+rVV10", "starting_structure": "a calculated one from the Alexandria database"}, "ground_state": {"method": "r²SCAN+rVV10", "program": "dft", "energy_above_hull_meV_per_atom": 31, "magnetic_order": "none"}, "notes_on_the_results": {"notes": ["Every transition is moved up by 0.82 eV, which makes the least direct gap 6.31 eV, as in HSE06. That is also its band gap. The calculated cell is nearly 4 copies of a smaller one, whose bands it folds together, so the least direct gap here may be an indirect gap of that smaller cell.", "The transition across r²SCAN+rVV10's least direct gap, at Γ in this cell's folded zone, is allowed: its Kane energy 2|p|²/m is 4.67 eV, as a mean over polarisations (4.4 across c and 5.1 along c). That is summed over the 3 transitions within about 0.03 eV of the lowest. Another strong transition lies only 0.08 eV higher, and isn't counted.", "The polarisations' onsets lie close together: their spread, from where one reaches 1 per μm to where all do, is 0.03 eV.", "Up to 13 eV, the mean ε₂, smoothed by 0.1 eV, has peaks of 3.0 at 9.1 eV, 4.0 at 10.6 eV and 2.8 at 11.7 eV."]}, "run_times": {"this_property": ["HSE06 single point (16 atoms, 2×2×2 k-mesh): 6 s on 16 vCPUs (Intel Xeon).", "r²SCAN+rVV10 single point with independent-particle optics (16 atoms, 3×3×3 k-mesh, 162 bands, k·p interpolation between the k-points): 92 s on 4 vCPUs (Intel Xeon).", "r²SCAN+rVV10 single point with independent-particle optics (16 atoms, 3×3×3 k-mesh, 1 k-point for the optics, 53 empty bands): 58 s on 4 vCPUs (Intel Xeon).", "Together these used 12 vCPU-minutes."]}}